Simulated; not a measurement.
{"formula": "Co3(AsO4)2·8H2O", "space_group": "C2/m", "property": "Bader charges", "method": {"name": "r²SCAN+U+rVV10 (U = 2.3 eV on Co), with Bader's analysis of the density", "program": "our DFT code", "known_error": "In our tests on over 100 crystals, our DFT code's and VASP's mean charges of an element differed by 0.01 e in the median, and by about 0.3 e at most, in perchlorates, where our DFT code's match a calculation with all the electrons."}, "notes": ["A Bader charge is not an oxidation state: in a salt it's usually smaller, and in an alloy it also counts how the atoms share the space.", "Our own script averages the atoms' charges, and gives any maximum of the density on a bond between two like atoms of a non-metal or metalloid to those atoms.", "The remaining notes are on the crystal's structure and ground state.", "In our tests on oxides, the gap in r²SCAN with a U missed measured ones by 0.5 eV on average, and was about as often too wide as too narrow.", "r²SCAN+U+rVV10 can choose the wrong magnetic order, or give one to a crystal that really has none."], "caution": "The crystal's structure or ground state is in some doubt; see the notes after the results.", "values": {"mean_charges_e": {"Co": 1.46, "H": 0.64, "As": 2.79, "O": -1.26}, "mean_basin_volumes_Å3": {"Co": 9.2, "H": 1.7, "As": 7.5, "O": 14.7}}, "structure": {"cell": {"a": 10.19, "b": 13.077, "c": 4.734, "beta": 105.23}, "sites": [["Co", "2a", 0, 0, 0], ["Co", "4g", 0, 0.382, 0], ["H", "8j", 0.0339, 0.2115, 0.2807], ["H", "8j", 0.1244, 0.0816, 0.6401], ["H", "8j", 0.125, 0.2942, 0.487], ["H", "8j", 0.1881, 0.1319, 0.9496], ["As", "4i", 0.3167, 0, 0.3741], ["O", "4i", 0.149, 0, 0.3796], ["O", "4i", 0.4064, 0, 0.7287], ["O", "8j", 0.1001, 0.1157, 0.8069], ["O", "8j", 0.0993, 0.2668, 0.2867], ["O", "8j", 0.157, 0.3891, 0.7881]], "relaxed_in": "r²SCAN+U+rVV10 (U = 2.3 eV on Co)", "starting_structure": "a calculated one from the Materials Project"}, "ground_state": {"method": "r²SCAN+U+rVV10", "program": "our DFT code", "energy_above_hull_meV_per_atom": 0, "magnetic_order": "ferrimagnetic", "kind_of_order_is_decided_in_this_method": false}, "notes_on_the_results": {"notes": ["The remaining notes are on the crystal's structure and ground state.", "The magnetic order is undecided, since the lowest states are too close to rank with confidence."]}, "run_times": {"this_property": ["Our DFT code, r²SCAN+U+rVV10 single point with Bader charges (37 atoms, 160 k-points, spin-polarised): 2.8 min on 16 vCPUs (Intel Xeon)."]}}